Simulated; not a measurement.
{"formula": "SrF2", "space_group": "Fm-3m", "property": "the optical frequencies, with the atoms that move in each", "method": {"name": "lattice dynamics at Γ, starting from the crystal as relaxed in RPBE", "program": "our DFT code", "run_in": "RPBE", "as_run": ["Our DFT code calculated the vibrations at Γ by perturbation theory in RPBE, for the relaxed crystal."], "in_general": "The harmonic frequencies at the zone centre of the primitive cell are calculated in the ground state's own method and magnetic order, for a metal or an insulator. They leave out the longitudinal shift, anharmonicity and the rest of the zone, so they can't show that a crystal is stable. Against 15 or more crystals' measurements, r²SCAN's and HSE06's highest frequency was typically 2 or 3% off, more if soft. Our DFT code gives the force constants, or VASP the forces on displaced atoms, from which our own scripts take them. The scripts impose the crystal's symmetry and the acoustic sum rule, and find the modes."}, "notes": ["Our DFT code calculated the vibrations at Γ by perturbation theory in RPBE, for the relaxed crystal."], "values": {"lowest_optical_vibration_at_Γ_in_cm⁻¹": 171, "highest_vibration_at_Γ_without_the_longitudinal_shift_in_cm⁻¹": 254}, "structure": {"cell": {"a": 5.964}, "sites": [["Sr", "4a", 0, 0, 0], ["F", "8c", 0.25, 0.25, 0.25]], "relaxed_in": "RPBE", "starting_structure": "a measured one from the Crystallography Open Database"}, "notes_on_the_results": {"notes": ["Optical vibrations at Γ in cm⁻¹, each with the element that has the largest share of its kinetic energy: 171 (×3, 70% F), 254 (×3, 100% F). In a polar crystal these are the transverse frequencies.", "Each element's frequency in cm⁻¹, if one of its atoms moved in every primitive cell, all in step, with the other atoms held, as a root mean square over sites and directions: Sr 94 and F 206. The root mean square of all the frequencies at Γ, with the three acoustic ones as zero, is 177 cm⁻¹."]}, "run_times": {"this_calculation": ["Our DFT code, RPBE DFPT Γ-point phonons with their ground state (3 atoms, 6×6×6 k-mesh): 2 s on 4 vCPUs (Intel Xeon)."]}}